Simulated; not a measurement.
{"formula": "NbW3Fe8", "space_group": "P3m1", "property": "magnetic ground state among collinear orders", "method": {"name": "r²SCAN", "program": "dft", "known_error": "On metals of V to Ni other than oxides and halides in our tests, it told rightly whether a magnet has a net moment or is an antiferromagnet in 82 of 96, made strong magnets' net moments 14% too large on average, and gave moments to 13 of 22 that have no magnetic order. Its competing phases and elements may have used any of our builds. Put on one zero, their energies agreed within 0.13 meV per atom in nine of ten, but about one magnetic run in fifty ended in another state."}, "notes": ["The moments are spins alone, and a site's is that within a sphere whose radius is about 0.4 of its atom's shortest bond.", "A label such as W1 counts that element's sites, in the structure's order.", "The values with spin–orbit coupling rest on a further run, with no atom moved and the spins started along c. All the others leave it out.", "The polarisation is averaged over about 0.1 eV.", "Moments that are too large can reverse the polarisation's sign, as they do in iron.", "r²SCAN puts the magnetic metals Cr, Fe and Co too low in energy beside many of their compounds, so one that has been made can seem unstable, most of all where that element is among its competing phases.", "In our tests r²SCAN made most magnetic metals' net moments too large, a few by over half. A weak moment can be several times too large, and even a large one may not be real."], "caution": "Some of these results are doubtful; see the notes after them.", "values": {"magnetic_order": "ferromagnetic", "kind_of_order_is_decided_in_this_method": true, "net_moment_μB_per_formula_unit": 20.59, "magnetisation_T": 1.52, "site_moments_μB": {"Nb": -0.08, "W1": 0.09, "W2": 0.13, "W3": 0.23, "Fe1": 2.67, "Fe2": 2.67, "Fe3": 2.61, "Fe4": 2.64}, "spin_polarisation_at_fermi_level_percent": 4, "with_spin_orbit": {"sizes_of_spin_moments_μB": {"W": {"from": 0.09, "to": 0.22}, "Fe": 2.63}, "net_spin_moment_μB_per_formula_unit": 20.49}, "without_it_on_the_same_k_points": {"sizes_of_spin_moments_μB": {"W": {"from": 0.1, "to": 0.23}, "Fe": 2.64}, "net_spin_moment_μB_per_formula_unit": 20.61}, "list_of_orders": [{"order": "parallel spins", "energy_meV_per_magnetic_atom": 0}, {"order": "spins opposed in none of the Fe1–Fe3 pairs at 2.41 Å, none of the Fe1–Fe4 pairs at 2.41 Å, all of the Fe2–Fe4 pairs at 2.42 Å and none of the Fe2–Fe3 pairs at 2.44 Å", "energy_meV_per_magnetic_atom": 27}, {"order": "spins opposed in all of the Fe1–Fe3 pairs at 2.41 Å, none of the Fe1–Fe4 pairs at 2.41 Å, none of the Fe2–Fe4 pairs at 2.42 Å and none of the Fe2–Fe3 pairs at 2.44 Å", "energy_meV_per_magnetic_atom": 28}]}, "structure": {"cell": {"a": 4.811, "c": 7.861}, "sites": [["Nb", "1a", 0, 0, 0], ["W", "1a", 0, 0, 0.385], ["W", "1b", "1/3", "2/3", 0.4986], ["W", "1b", "1/3", "2/3", 0.8727], ["Fe", "1c", "2/3", "1/3", 0.4385], ["Fe", "1c", "2/3", "1/3", 0.9378], ["Fe", "3d", 0.497, 0.503, 0.1904], ["Fe", "3d", 0.8359, 0.1641, 0.6872]], "relaxed_in": "r²SCAN", "starting_structure": "a calculated one from the Alexandria database"}, "ground_state": {"method": "r²SCAN", "program": "dft", "energy_above_hull_meV_per_atom": 113}, "notes_on_the_results": {"notes": ["By their coarse meshes of k-points, the list's energies can be several meV off.", "This is the lowest state found from 20 collinear starts. The list's distances and energies, per Fe, are from rougher runs with fewer k-points, on the structure relaxed from parallel spins. With the two compared states relaxed and with the full k-points, the best other state lies 24 meV per Fe higher. The list leaves out further states, from +31 up."]}}